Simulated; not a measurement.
{"formula": "NbPd2", "space_group": "Immm", "property": "vacancy", "of": {"defect": "Pd vacancy", "charge": 0}, "method": {"name": "r²SCAN supercell, relaxed in a fixed cell", "program": "dft", "known_error": "In 25 pure metals the vacancy's energy was 0.3 eV from the measured one on average and up to 1.1 eV off; no alloy or metallic compound was checked, and of magnetic compounds only two oxides, whose O vacancies were 0.3 and 0.9 eV too high."}, "notes": ["It is in a supercell of 48 atoms that repeats every 9.7 Å.", "In the compound the chemical potential of Pd is at most its element's, and wherever it is lower, the vacancy costs less by as much."], "structure": {"cell": {"a": 2.827, "b": 3.93, "c": 8.41}, "sites": [["Nb", "2a", 0, 0, 0], ["Pd", "4i", 0, 0, 0.3336]], "relaxed_in": "r²SCAN", "starting_structure": "a calculated one from the Materials Project"}, "values": {"formation_energy_with_its_atom_put_in_its_element_eV": 2.3, "the_same_with_no_atom_moved_eV": 2.4, "element_as": "fcc Pd (space group Fm-3m, ferromagnetic in r²SCAN, unlike the real metal; the moments lower it by about 10 meV per atom)", "change_of_net_moment_muB": 0.0}, "ground_state": {"method": "r²SCAN", "program": "dft", "energy_above_hull_meV_per_atom": 0, "magnetic_order": "none"}, "notes_on_the_results": {"notes": ["Relaxing moves the nearest atoms: 5 Nb by 0.02 Å inwards on average; 7 Pd by 0.05 Å inwards on average.", "A learned potential (PET-OMat) gave DFT its first guess, and found no other low minimum by pushing the atoms around this vacancy."]}, "run_times": {"this_property": ["The learned potential PET-OMat, relaxations of a supercell with a vacancy (47 atoms, 1 defect position): 20 s on 16 vCPUs (Intel Xeon).", "r²SCAN relaxation in a fixed cell, 2 runs (3×3×3 k-mesh, 4 steps): 31 s (47 atoms) and 43 s (48 atoms) on 16 vCPUs (AMD EPYC).", "r²SCAN single point, 5 runs: from 14 s (3 atoms, 3,072 k-points) to 2.0 min (47 atoms, 192 k-points) on 16 vCPUs (AMD EPYC), summing to 5.1 min.", "r²SCAN single point (3 atoms, 432 k-points): 4 s on 4 vCPUs (AMD EPYC).", "Together these used 1.8 vCPU-hours.", "Its runs, timed or not, include those on the perfect crystal, but not any shared ones behind its element's energy."]}}